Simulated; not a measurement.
{"formula": "K3ReH8", "space_group": "I-42m", "property": "orbital make-up of the electronic states", "method": {"name": "r²SCAN, with Löwdin's projections of the states", "program": "our DFT code", "known_error": "In our tests on 61 crystals, our DFT code and VASP agreed within 0.05 eV on a centre and 1 point on a share nine times in ten, but another choice of orbitals often changes a share by 10 to 60% of itself, and typically moves a centre by 0.1 eV, or by 0.3 for an early metal's d and 0.7 for a metal's p."}, "notes": ["Our DFT code projects the states on free atoms' orbitals, made orthogonal by Löwdin's method, and our own script averages over energy, so counts and shares are approximate.", "A shell's centre is the mean energy of the middle 80% of its filled states, over all its element's atoms, and its marks are the means around their 10% and 90% points. Its count includes its share of the bonds, so a formally empty shell has one too.", "Energies are from the valence-band top, and states are counted down to −12 eV, or −17 for K 3p. A shell may have gaps between its marks, so its centre is a mean and needn't be a level. Weight in a distant band can pull a mark far out, and the centre too.", "The shares of the highest filled and the lowest empty state are means over any states that are degenerate with them. Those within 0.3 eV can differ, since a flatter band nearby can outweigh that state.", "These states are calculated without spin–orbit coupling, which would split Re 5d.", "The remaining notes are on the crystal's structure and ground state.", "The gap in r²SCAN is typically 20 to 30% too narrow, by our tests."], "caution": "Some of these results are doubtful; see the notes after them.", "structure": {"cell": {"a": 6.265, "c": 7.991}, "sites": [["K", "2a", 0, 0, 0], ["K", "4d", 0, 0.5, 0.25], ["Re", "2b", 0, 0, 0.5], ["H", "8i", 0.1093, 0.1093, 0.3256], ["H", "8i", 0.19, 0.19, 0.5542]], "relaxed_in": "r²SCAN", "starting_structure": "a calculated one from the Alexandria database"}, "values": {"filled_shells": {"K 3p": {"electrons_per_atom": 6.0, "centre_eV": -14.58, "lower_mark_eV": -15.3, "upper_mark_eV": -14.2}, "Re 5d": {"electrons_per_atom": 6.3, "centre_eV": -2.73, "lower_mark_eV": -4.4, "upper_mark_eV": -0.1}, "H 1s": {"electrons_per_atom": 1.2, "centre_eV": -3.66, "lower_mark_eV": -6.3, "upper_mark_eV": -2.9}}, "shares_within_0.3_eV_of_the_valence_band_top_percent": {"Re 5d": 94, "the rest": 5}, "shares_within_0.3_eV_of_the_conduction_band_bottom_percent": {"Re 5d": 30, "H 1s": 21, "the rest": 50}, "shares_of_the_highest_filled_state_percent": {"Re 5d": 97, "the rest": 3}, "shares_of_the_lowest_empty_state_percent": {"Re 5d": 37, "H 1s": 19, "the rest": 44}}, "ground_state": {"method": "r²SCAN", "program": "our DFT code", "energy_above_hull_meV_per_atom": 0, "magnetic_order": "none"}, "notes_on_the_results": {"notes": ["The highest energy at which K 3p holds most of the states is −14.20 eV, and the next band begins 6.50 eV above that.", "The rest of the states lies in shells that aren't named, such as most elements' outer s, or in no orbital, as between the atoms. At the conduction-band bottom it is so large that the named shells are a poor description. Most metals' empty p shells aren't projected on, so their neighbours' counts and shares take in part of that weight."]}, "run_times": {"this_property": ["Our DFT code, r²SCAN single point with density of states (12 atoms, 6×6×6 k-mesh, 13×13×13 k-mesh for the density of states): 18 s on 16 vCPUs (Intel Xeon)."]}}